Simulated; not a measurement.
{"formula": "RbKCdPb", "space_group": "Ama2", "property": "spin–orbit splittings at the band edges", "method": {"name": "r²SCAN with spin–orbit coupling", "program": "dft", "known_error": "In our tests on 11 semiconductors with no atom heavier than tellurium, r²SCAN's split-off energies were typically 5% under the measured ones (in Carrier and Wei, arXiv:cond-mat/0403409), while its gaps are usually too narrow, and its spin splittings have had only one test against measurement (Sakano et al., arXiv:1205.3005)."}, "notes": ["The bands, and so the gap, were made self-consistent with spin–orbit coupling, with no atom moved.", "Coordinates of k are in the reciprocal axes of the conventional cell.", "The remaining notes are on the crystal's structure and ground state.", "Without spin–orbit coupling, the gap in r²SCAN of a compound of Pb, Bi or Po can be far wider than the real one, as it is in PbTe and Bi₂Te₃."], "structure": {"cell": {"a": 6.658, "b": 8.728, "c": 11.29}, "sites": [["Rb", "4b", 0.25, 0.1485, 0], ["K", "4b", 0.25, 0.1447, 0.3443], ["Cd", "4a", 0, 0, 0.6769], ["Pb", "4b", 0.25, 0.2654, 0.6691]], "relaxed_in": "r²SCAN", "starting_structure": "a calculated one, made by putting other elements into a structure from the Materials Project or the Crystallography Open Database and relaxing it with the learned potential PET-OMat"}, "values": {"r²SCAN_gap_without_the_coupling_eV": 0.25, "r²SCAN_gap_with_the_coupling_eV": 0.3, "valence_top_at": "near k = (0.32, 0.4, 0)", "conduction_bottom_at": "near k = (0, 0.12, 0)", "valence_spin_splitting_meV": 41, "conduction_spin_splitting_meV": 11}, "ground_state": {"method": "r²SCAN", "program": "dft", "energy_above_hull_meV_per_atom": 3, "magnetic_order": "none"}, "notes_on_the_results": {"notes": ["Without the coupling, neither edge is a threefold level that lies clear of the other bands, so no split-off energy is given.", "Spins at the valence edge: the band's two branches lie 41 meV apart. The edge is a valley away from the k-points at which time reversal makes them meet, so it has no linear coefficient. Of such points the band comes nearest to the edge at the zone-boundary point k = (0, 0, 1), 50 meV lower, near which its branches part by 2αk, with α of 0.18 eV Å along [1 0 0] and next to nothing across it.", "Spins at the conduction edge: the band's two branches lie 11 meV apart. The edge lies 0.090 Å⁻¹ from Γ, where time reversal makes them meet, and 21 meV lower than the band there. That is more than the splitting, so the edge has been moved by something else, and no linear coefficient describes it. Close to Γ the band's branches part by 2αk, with α of 0.45 eV Å along [1 0 0], 0.18 along [0 1 0], and next to nothing at right angles to both, which doesn't count as the edge's."]}, "run_times": {"this_property": ["r²SCAN+SOC single point with band energies (8 atoms, 48 k-points, with a search for the band edges over many further k-points): 27 s on 16 vCPUs (AMD EPYC)."]}}